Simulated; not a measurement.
{"formula": "YMnGa4", "space_group": "Cmcm", "property": "plasma frequency and Fermi velocity", "method": {"name": "r²SCAN", "program": "The DFT code and BoltzTraP2 26.3.1", "known_error": "In our tests on 28 metals, its plasma frequencies missed the measured ones by 13% in the median and were mostly too high, most of all in the magnets Fe and FeSn, at 1.7 and 2.6 times the measured."}, "notes": ["BoltzTraP2 interpolated the bands from 11256 irreducible k-points. The sums over the Fermi surface are at 300 K, without spin–orbit coupling. The plasma frequency is Drude's, unscreened. All electrons are taken to have one mean free path λ, which isn't calculated. Correlations that make electrons heavier are left out.", "These are the figures of the magnetic order that is given, and can change much with that order.", "The remaining notes are on the crystal's structure and ground state.", "r²SCAN can give a metal moments that are too large, or that the real one lacks, and can choose the wrong order."], "values": {"plasma_frequency_eV": 3.45, "rms_fermi_velocity_1e5_m_per_s": 4.4, "resistivity_times_mean_free_path_1e-16_ohm_m2": 19.8, "lowest_plasma_frequency_eV": 2.71, "highest_plasma_frequency_eV": 4.26, "resistivity_times_mean_free_path_along_best_axis_1e-16_ohm_m2": 13.6, "resistivity_times_mean_free_path_along_worst_axis_1e-16_ohm_m2": 30.1}, "structure": {"cell": {"a": 4.16, "b": 16.183, "c": 6.377}, "sites": [["Y", "4c", 0, 0.3911, 0.25], ["Mn", "4c", 0, 0.7279, 0.25], ["Ga", "4a", 0, 0, 0], ["Ga", "4c", 0, 0.574, 0.25], ["Ga", "8f", 0, 0.1727, 0.0487]], "relaxed_in": "r²SCAN", "starting_structure": "a calculated one from the Alexandria database"}, "ground_state": {"method": "r²SCAN", "program": "dft", "energy_above_hull_meV_per_atom": 76, "magnetic_order": "antiferromagnetic"}, "notes_on_the_results": {"notes": ["The plasma frequency is 4.26 eV along a, 3.21 along c and 2.71 along b, with a root mean square of 3.45. On their own k-mesh, these sums have 0.42 states per eV and atom at the Fermi level.", "The resistivity times λ is 13.6 × 10⁻¹⁶ Ω m² along a, 22.5 along c and 30.1 along b, with a harmonic mean of 19.8."]}, "run_times": {"this_property": ["r²SCAN single point with band energies, 43 runs (24 atoms, 192 k-points, spin-polarised): from 64 s (bands at 42 k-points) to 8.0 min (bands at 528 k-points) on 16 vCPUs, summing to 2.8 h.", "BoltzTraP2, band interpolation and Boltzmann transport, 5 runs (24 atoms): from 4 s (18 bands, 42 irreducible k-points) to 18 s (20 bands, 1,520 irreducible k-points) on 4 vCPUs (AMD EPYC), summing to 41 s.", "BoltzTraP2, band interpolation and Boltzmann transport, 2 runs (24 atoms, 20 bands): 69 s (4,224 irreducible k-points) and 8.7 min (11,256 irreducible k-points) on 32 vCPUs (AMD EPYC).", "Together these used 50 vCPU-hours."]}}